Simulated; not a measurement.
{"series": "surface segregation, as the crystal changes (dopant: Si; its sublattice: cation sites; face: (001)-2×4 with mixed dimers; cover: none)", "what_changes": "the crystal", "about": "These values are gathered from the members' own records, and the series may have further members that aren't given here. A pair of members is compared in the methods that have both. The methods disagree on it if two put it in opposite orders, each by more than any stated margin, and it's otherwise too close to tell if one is within that margin. Signs are counted likewise. A percentage is null where the mean size is within the margin. Agreement between methods doesn't show that they're right.", "quantities": [{"quantity": "the segregation energy from a deep layer to the lowest site in the outermost layer of the atoms that it replaces, with any cover left in place, in eV", "methods_and_checks": ["Plane-wave PAW DFT on slabs in the DFT code, with no zero-point terms. The structures were relaxed with r²SCAN+rVV10, and any other method is a single point on those. This sort of step missed our check against measurements. Against 6 measured segregation enthalpies on Si(001) and Ge(001), r²SCAN+rVV10 was off by 0.29 eV on average (53% of their mean size), and too low in 4. On the same structures the error was 0.30 eV (53%) in HSE06-D3(BJ), 0.26 eV (47%) in rev-vdW-DF2, 0.28 eV (51%) in RPBE. Of 9 differences over 0.3 eV between those cases, r²SCAN+rVV10 had the right sign in 8, and was off by 0.39 eV (72%) on average. The references are all one laboratory's, from growth that may not have reached equilibrium, and no compound was checked. RPBE has no dispersion term, so can put a state that dispersion binds, as it does a large adsorbed molecule, far too high. The methods' agreement is therefore also counted without it. "], "members": [{"member": "GaP", "note": "Its own record lists a doubt. Its deep reference's carrier lies at the surface, so the value depends on that depth.", "r²SCAN+rVV10": -0.38, "HSE06-D3(BJ)": -0.44, "rev-vdW-DF2": -0.1, "RPBE": -0.14}, {"member": "InP", "note": "Its own record lists a doubt. Its deep reference's carrier lies at the surface, so the value depends on that depth.", "r²SCAN+rVV10": -0.02, "HSE06-D3(BJ)": -0.09, "rev-vdW-DF2": 0.28, "RPBE": 0.2}], "agreement": {"margin": 0.03, "all methods but RPBE": {"on_each_member's_sign": {"agree": 1, "disagree": 1}, "on_each_pair's_order": {"agree": 1, "disagree": 0}}, "all methods": {"on_each_member's_sign": {"agree": 1, "disagree": 1}, "on_each_pair's_order": {"agree": 1, "disagree": 0}}, "HSE06-D3(BJ) against r²SCAN+rVV10": {"on_each_member's_sign": {"agree": 1, "disagree": 0, "too_close_to_tell": 1}, "on_each_pair's_order": {"agree": 1, "disagree": 0}, "mean_difference": -0.065, "mean_absolute_difference_as_percent_of_the_mean_size": 32.5, "mean_absolute_difference_in_changes_between_members_as_percent_of_their_mean_size": 2.8}, "rev-vdW-DF2 against r²SCAN+rVV10": {"on_each_member's_sign": {"agree": 1, "disagree": 0, "too_close_to_tell": 1}, "on_each_pair's_order": {"agree": 1, "disagree": 0}, "mean_difference": 0.29, "mean_absolute_difference_as_percent_of_the_mean_size": 145.0, "mean_absolute_difference_in_changes_between_members_as_percent_of_their_mean_size": 5.6}, "RPBE against r²SCAN+rVV10": {"on_each_member's_sign": {"agree": 1, "disagree": 0, "too_close_to_tell": 1}, "on_each_pair's_order": {"agree": 1, "disagree": 0}, "mean_difference": 0.23, "mean_absolute_difference_as_percent_of_the_mean_size": 115.0, "mean_absolute_difference_in_changes_between_members_as_percent_of_their_mean_size": 5.6}}}, {"quantity": "the segregation energy from a deep layer to the lowest site in the second outermost layer of the atoms that it replaces, with any cover left in place, in eV", "methods_and_checks": ["Plane-wave PAW DFT on slabs in the DFT code, with no zero-point terms. The structures were relaxed with r²SCAN+rVV10, and any other method is a single point on those. This sort of step missed our check against measurements. Against 6 measured segregation enthalpies on Si(001) and Ge(001), r²SCAN+rVV10 was off by 0.29 eV on average (53% of their mean size), and too low in 4. On the same structures the error was 0.30 eV (53%) in HSE06-D3(BJ), 0.26 eV (47%) in rev-vdW-DF2, 0.28 eV (51%) in RPBE. Of 9 differences over 0.3 eV between those cases, r²SCAN+rVV10 had the right sign in 8, and was off by 0.39 eV (72%) on average. The references are all one laboratory's, from growth that may not have reached equilibrium, and no compound was checked. RPBE has no dispersion term, so can put a state that dispersion binds, as it does a large adsorbed molecule, far too high. The methods' agreement is therefore also counted without it. "], "members": [{"member": "GaP", "note": "Its own record lists a doubt. Its deep reference's carrier lies at the surface, so the value depends on that depth.", "r²SCAN+rVV10": -0.53, "HSE06-D3(BJ)": -0.56, "rev-vdW-DF2": -0.32, "RPBE": -0.37}, {"member": "InP", "note": "Its own record lists a doubt. Its deep reference's carrier lies at the surface, so the value depends on that depth.", "r²SCAN+rVV10": -0.33, "HSE06-D3(BJ)": -0.36, "rev-vdW-DF2": -0.21, "RPBE": -0.26}], "agreement": {"margin": 0.03, "all methods but RPBE": {"on_each_member's_sign": {"agree": 2, "disagree": 0}, "on_each_pair's_order": {"agree": 1, "disagree": 0}}, "all methods": {"on_each_member's_sign": {"agree": 2, "disagree": 0}, "on_each_pair's_order": {"agree": 1, "disagree": 0}}, "HSE06-D3(BJ) against r²SCAN+rVV10": {"on_each_member's_sign": {"agree": 2, "disagree": 0}, "on_each_pair's_order": {"agree": 1, "disagree": 0}, "mean_difference": -0.03, "mean_absolute_difference_as_percent_of_the_mean_size": 7.0, "mean_absolute_difference_in_changes_between_members_as_percent_of_their_mean_size": 0.0}, "rev-vdW-DF2 against r²SCAN+rVV10": {"on_each_member's_sign": {"agree": 2, "disagree": 0}, "on_each_pair's_order": {"agree": 1, "disagree": 0}, "mean_difference": 0.165, "mean_absolute_difference_as_percent_of_the_mean_size": 38.4, "mean_absolute_difference_in_changes_between_members_as_percent_of_their_mean_size": 45.0}, "RPBE against r²SCAN+rVV10": {"on_each_member's_sign": {"agree": 2, "disagree": 0}, "on_each_pair's_order": {"agree": 1, "disagree": 0}, "mean_difference": 0.115, "mean_absolute_difference_as_percent_of_the_mean_size": 26.7, "mean_absolute_difference_in_changes_between_members_as_percent_of_their_mean_size": 45.0}}}]}